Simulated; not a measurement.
{"formula": "EuCu2Si2", "space_group": "I4/mmm", "property": "orbital make-up of the electronic states", "method": {"name": "r²SCAN, with Löwdin's projections of the states", "program": "our DFT code", "known_error": "In our tests on 61 crystals, our DFT code and VASP agreed within 0.05 eV on a centre and 1 point on a share nine times in ten, but another choice of orbitals often changes a share by 10 to 60% of itself, and typically moves a centre by 0.1 eV, or by 0.3 for an early metal's d and 0.7 for a metal's p."}, "notes": ["Our DFT code projects the states on free atoms' orbitals, made orthogonal by Löwdin's method, and our own script averages over energy, so counts and shares are approximate.", "A shell's centre is the mean energy of the middle 80% of its filled states, over all its element's atoms, and its marks are the means around their 10% and 90% points. Its count includes its share of the bonds, so a formally empty shell has one too.", "Energies are from the Fermi level, and states are counted down to −12 eV, or −17 for Eu 5d and Si 3p. A shell may have gaps between its marks, so its centre is a mean and needn't be a level. Weight in a distant band can pull a mark far out, and the centre too.", "Densities of states are of both spins, and are converged to about 5%, except beside narrow peaks and in dips. Those at the Fermi level are averaged over about 0.1 eV, so beside a steep edge they take in its tail.", "The rest of the states lies in shells that aren't named, such as most elements' outer s, or in no orbital, as between the atoms. Most metals' empty p shells aren't projected on, so their neighbours' counts and shares take in part of that weight.", "The d shell of Eu is wide enough to take in part of the neighbours' states, so its weight in the filled states and at the Fermi level can be too high.", "These states are calculated without spin–orbit coupling, which would split Eu 4f.", "The remaining notes are on the crystal's structure and ground state.", "r²SCAN puts Eu's filled 4f levels too high, which narrows the gap of a compound of divalent Eu or closes it, and its volume can be 5% too small. It also binds trivalent Eu too weakly, by about 0.6 eV for each Eu atom beyond its usual error, in our test against measurement.", "r²SCAN can choose the wrong magnetic order in a metal."], "values": {"filled_shells": {"Eu 5d": {"electrons_per_atom": 2.1, "centre_eV": -3.37, "lower_mark_eV": -8.9, "upper_mark_eV": -0.5}, "Eu 4f": {"electrons_per_atom": 6.7, "centre_eV": -0.39, "lower_mark_eV": -0.6, "upper_mark_eV": -0.2}, "Cu 3d": {"electrons_per_atom": 9.7, "centre_eV": -3.59, "lower_mark_eV": -4.5, "upper_mark_eV": -2.4}, "Si 3p": {"electrons_per_atom": 3.1, "centre_eV": -3.2, "lower_mark_eV": -6.2, "upper_mark_eV": -0.8}}, "states_at_the_fermi_level_per_eV_per_atom": 0.59, "mean_states_per_eV_per_atom_in_ranges_from_the_fermi_level": {"−1.5 to 0 eV": 1.33, "−0.3 to 0 eV": 1.36, "0 to 0.3 eV": 0.43, "0 to 1.5 eV": 0.24}, "shares_at_the_fermi_level_percent": {"Eu 4f": 48, "Si 3p": 21, "Eu 5d": 15, "Cu 3d": 8, "the rest": 8}, "states_at_the_fermi_level_per_eV_per_atom_of_its_element": {"Eu 5d": 0.44, "Eu 4f": 1.41, "Cu 3d": 0.11, "Si 3p": 0.31}}, "structure": {"cell": {"a": 4.083, "c": 9.853}, "sites": [["Eu", "2a", 0, 0, 0], ["Cu", "4d", 0, 0.5, 0.25], ["Si", "4e", 0, 0, 0.3782]], "relaxed_in": "r²SCAN", "starting_structure": "a calculated one from the Materials Project"}, "ground_state": {"method": "r²SCAN", "program": "our DFT code", "energy_above_hull_meV_per_atom": 0, "magnetic_order": "antiferromagnetic"}, "notes_on_the_results": {"notes": ["Within 1.5 eV of the Fermi level the density of states, per eV and atom and averaged over about 0.1 eV, is highest (4.17) at −0.40 eV. It stays above half of that from −0.53 to −0.23 eV. Within 1.5 eV of the Fermi level it is lowest (0.12) at +1.20 eV."]}, "run_times": {"this_property": ["Our DFT code, r²SCAN single point with density of states (10 atoms, 294 k-points, 2,028-point k-mesh for the density of states, spin-polarised): 70 s on 16 vCPUs (AMD EPYC)."]}}